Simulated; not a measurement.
{"title": "Selective deposition: binding and first reactions of InCp [(cyclopentadienyl)indium] on bare Mo(110)", "notation": "A star marks what is bound to the surface. Cp is cyclopentadienyl.", "series": [{"series": "Selective deposition: InCp [(cyclopentadienyl)indium] on each surface", "what_changes": "the surface"}, {"series": "Selective deposition: each precursor on bare Mo(110)", "what_changes": "the precursor"}], "method": {"slab": "The slab was cut from the bulk crystal, with 4 atomic layers. The lowest 2 are held at the bulk's places. For this record DFT relaxed all but the 32 held atoms of the slab's 64 (Mo₆₄), in a periodic cell of 10.89 by 10.89 Å at 109° (1.12 nm²) that is 25 Å high.", "dft": "Plane-wave PAW DFT, with a cutoff of 510 eV (around which the plane waves fade out), a 3×3 mesh of k-points centred on Γ, Gaussian smearing of 0.2 eV and a dipole correction. Each gas is one molecule in a box, at the same cutoff. Structures were converged on r²SCAN+rVV10's own forces, to 0.03 eV/Å unless a doubt says otherwise, by our optimiser, in which a learned potential only chooses the next point. Each energy is then a single point with a search for lower electronic states, magnetic ones included. The values in optB88-vdW, rev-vdW-DF2 and RPBE are such single points on r²SCAN+rVV10's structures, and not those methods' own minima or saddles. RPBE has no dispersion term, so can put a state that dispersion binds, as it does a large adsorbed molecule, far too high.", "search_for_poses": "Poses of the whole molecule were proposed by the learned potential PET-MAD-S 1.6.0 and another learned potential, from 240 starts and by brief heating. DFT relaxed 6 of the lowest. The bound state is the lowest that stayed whole, of those and of the reactions' own starts, and a lower one may exist.", "search_for_reactions": "The sorts of reaction were chosen by rule, from the molecule's groups and the face's sites. Each was searched with the potential PET-MAD (PET-MAD-S 1.6, learned from r²SCAN without spin), with D3(BJ) added, from many docked starts at a few sites of each kind and from the lowest poses, by climbing from half-made bonds and by driving them. DFT followed the likeliest paths of the likeliest sorts, going by their tops and by how firmly their products are held. A product is its own path's, and a lower one may lie at another site. A saddle has a negative curvature in DFT, and was followed down on both sides. No barrier was searched for between the gas, the bound state and a path's own start. A lower path, or another reaction altogether, may exist.", "warnings": "The optimiser's points go through the program's interface for dynamics, which can warn of a trajectory's energy whenever the search jumps to an unrelated structure. A real change of electronic state at a given structure shows against its single point, and is then listed as a doubt.", "states": "All of these are r²SCAN+rVV10's, unless a key names another method. An atom's number is its place in the cell, and a bonded neighbour is any atom within about 1.3 times the sum of the covalent radii, which at a saddle can be a mere contact. Energies count from the surface before the step, with any arriving gas far away. An imaginary wavenumber is from DFT's curvature along a direction that the optimiser's model gave, so its size is a lower limit. Where a molecule has no bound empty level, its LUMO is a state of its box. A d band's centre is taken from 10 eV below the Fermi level to 5 eV above. The dipole is the whole cell's, and is positive where its positive end is on top. Lists of vibrations hold the other atoms still, and so can give a smaller imaginary one. Positions are those of the molecule and the atoms that hold it, with the vacuum along +z."}, "known_errors": ["This method's transition states missed our check against measurements: r²SCAN+rVV10 put 18 of 19, mostly of small molecules on silicon and metals, lower against the gas than experiments do, and was off by 0.38 eV on average (76% of their mean size, or 3.7 decades in a rate at 250 °C), and rev-vdW-DF2 by 0.30 eV (59%). A second check judged r²SCAN+rVV10's mean errors by pass marks that we fixed beforehand. Its measurements are mostly of small molecules, and its desorptions mostly of weakly bound ones, near 200 K. The 55 free-energy barriers to desorption from metals were 22% off, mostly too high, which passes, but is no better than guessing one value for all (rev-vdW-DF2 was 30% off, mostly too low, and misses). Without Au and Ag r²SCAN+rVV10's error is 32%, which would miss. The 31 on bare oxides and graphite were 18% off, which passes (rev-vdW-DF2 was 29% off, and misses). The 20 prefactors of desorption were 1.5 decades off, mostly too high, which only just passes, but is no better than guessing one value for all. The 16 free-energy barriers to a first reaction on metals were 26% off, mostly too low, which misses (rev-vdW-DF2 was 26% off, mostly too low, and misses). The 14 free-energy barriers to a layer's decomposition on metals were 51% off, mostly too high, which misses, and is no better than guessing one value for all (rev-vdW-DF2 was 50% off, and misses). The worst was four times too high, in a perfect layer that left its fragments no free site, and 3 more layers gave no value. The 10 chances that a precursor reacts at a collision were 4.2 decades off, too high in 8, which misses, and is no better than guessing one value for all (rev-vdW-DF2 was 4.0 decades off, too high in 8, and misses). About half of those references are our estimates from the dose that saturates a face, whereas the calculation is for its best site. The 12 chances that H₂ or CH₄ reacts at a collision with a metal were 1.6 decades off, too high in 12, which passes (rev-vdW-DF2 was 1.0 decades off, too high in 10, and passes). The 43 full layers' densities were 27% off, which misses. On metals the outcome was right for 42 of 43 molecules that react on heating, and 18 of 27 that leave whole, which misses. Another 5 of its slowest cases hadn't ended. No rate was checked for a precursor of Mo, Ru or Hf, on a native oxide, or for any precursor on a layer.", "In r²SCAN+rVV10, 39 bound states moved by 0.02 eV on average (1% of the binding), and by 0.2 eV at most. The tops of 34 fastest reactions moved by 0.11 eV (11% of the barrier): four were lower by 0.1 to 0.5 eV, and three were higher, the worst by 0.8 and 1.2 eV. Once a slower reaction's top fell by 0.5 eV, which made it the fastest. Both searches share their potentials and their rules for sites, so they can miss the same path.", "Outside the rates, energies are electronic ones, extrapolated to no smearing, with no zero-point, thermal or entropy terms and no spin–orbit coupling. They hold for this slab and coverage, and the slab's size wasn't varied for this case.", "The face is one ideal slab, without steps, defects or impurities other than any that its description names, and it carries one such molecule in each cell.", "These are calculated steps on ideal slabs, and no forecast of whether or where a film grows, even where the methods agree. A rule that we built on such steps called 22 of 50 published cases of selective deposition rightly (44%), where always saying “no selectivity” gets 25."], "doubts": ["Some of these results are doubtful; see the notes after them."], "binding": {"value": {"quantity": "adsorption energy, which is negative where it binds. With its sign turned it's the barrier to desorption, if none lies in the way of adsorption", "eV": {"r²SCAN+rVV10": -2.71, "optB88-vdW": -2.24, "rev-vdW-DF2": -2.35, "RPBE": -0.88}, "agreement": "The slab's 3 methods with dispersion agree on the sign, and span 0.47 eV, or 17% of r²SCAN+rVV10's value. RPBE, without dispersion, has the same sign as r²SCAN+rVV10."}, "relaxed_poses_above_the_lowest_in_r²SCAN+rVV10_eV": "0.00 (it reacted), 1.27, 1.27, 1.74, 2.09, 2.19. These are the relaxations' own energies, before any search for a lower magnetic state.", "held_by": "4 bonds between its In and the face's Mo, 5 bonds between its C and the face's Mo and 1 bond between its H and the face's Mo", "shortest_distances_Å": {"its In to the face's Mo": 2.8, "its C to the face's Mo": 2.32, "its H to the face's Mo": 2.01}, "its_most_stretched_bond": "In–C, by 48%", "states": {"the surface alone": {"bonded_neighbours_Å": {"Mo50": "10 Mo at 2.65 to 3.15", "Mo61": "10 Mo at 2.65 to 3.15"}, "bader_charges_e": {"Mo50": -0.07, "Mo61": -0.07}, "work_function_eV": 4.74, "d_band_centres_from_the_fermi_level_eV": {"Mo50": -0.34, "Mo61": -0.34}, "dipole_e_Å": 0.08}, "the free molecule": {"bonded_neighbours_Å": {"In65": "C66 2.61, C67 2.61, C70 2.61, C68 2.61, C69 2.61"}, "bader_charges_e": {"In65": 0.52}, "homo_lumo_gap_eV": {"r²SCAN+rVV10": 4.89}}, "the bound molecule": {"bonded_neighbours_Å": {"Mo50": "10 Mo at 2.58 to 3.27, In65 2.84", "Mo61": "10 Mo at 2.63 to 3.27, In65 2.80", "In65": "C66 2.41, Mo61 2.80, Mo50 2.84, Mo49 2.91, Mo62 3.24"}, "bader_charges_e": {"Mo50": -0.06, "Mo61": -0.11, "In65": 0.22, "sum over the atoms from the gas": -0.6}, "work_function_eV": 3.93, "dipole_e_Å": 0.55}}, "vibrations": {"method": "r²SCAN+rVV10, harmonic, with imaginary wavenumbers written as negative", "moving_atoms": "C5H5In", "zero_point_energy_less_the_reactants_eV": -0.09, "wavenumbers_per_cm": [3200, 3156, 3143, 3091, 2422, 1415, 1400, 1326, 1272, 1162, 1149, 1081, 1066, 1008, 925, 886, 873, 824, 803, 721, 667, 591, 565, 543, 266, 209, 201, 163, 150, 121, 96, 72, 52]}, "positions_Å": "Mo49 3.66 5.12 12.64; Mo50 2.77 7.75 12.52; Mo51 1.84 10.22 12.72; Mo61 0.86 5.11 12.57; Mo62 0.03 7.68 12.77; Mo63 -0.95 10.30 12.59; In65 2.09 6.23 14.82; C66 0.98 7.98 16.06; C67 -0.09 8.19 15.10; C68 0.10 9.52 14.50; C69 1.37 10.02 15.07; C70 1.85 9.09 16.00; H71 0.89 7.35 16.94; H72 -1.09 7.80 15.28; H73 -0.80 10.21 14.60; H74 1.66 11.07 15.07; H75 2.74 9.23 16.60"}, "reactions": [{"sort": "scission of its In–C₅H₅ bond", "equation": "InCp → In* + C₅H₅*", "reacting_bonds": {"where_the_path's_search_began": "with the molecule's In brought to a Mo atom bonded to ten Mo, and its C to a Mo atom bonded to ten Mo", "bonds_to_break": ["In65–C66", "In65–C67", "In65–C68", "In65–C69", "In65–C70"], "pairs_that_the_search_drew_together": ["In65–Mo50", "C70–Mo49"]}, "outcome": "One saddle was found on the path.", "doubts": ["Some of these results are doubtful; see the notes after them."], "values": [{"quantity": "barrier, from the bound molecule to the highest saddle", "eV": {"r²SCAN+rVV10": 0.13, "optB88-vdW": 0.02, "rev-vdW-DF2": 0.05, "RPBE": 0.07}, "agreement": "The slab's 3 methods with dispersion span 0.11 eV, or 85% of r²SCAN+rVV10's value."}, {"quantity": "energy of the highest saddle, from the reactants apart", "eV": {"r²SCAN+rVV10": -2.59, "optB88-vdW": -2.23, "rev-vdW-DF2": -2.3, "RPBE": -0.81}, "agreement": "The slab's 3 methods with dispersion agree on the sign, and span 0.36 eV, or 14% of r²SCAN+rVV10's value. RPBE, without dispersion, has the same sign as r²SCAN+rVV10."}, {"quantity": "reaction energy with all the products on the surface, from the reactants apart", "eV": {"r²SCAN+rVV10": -3.97, "optB88-vdW": -3.4, "rev-vdW-DF2": -3.58, "RPBE": -1.93}, "agreement": "The slab's 3 methods with dispersion agree on the sign, and span 0.57 eV, or 14% of r²SCAN+rVV10's value. RPBE, without dispersion, has the same sign as r²SCAN+rVV10."}], "notes": ["In the potential, 6 of the 26 paths that were found reached the product with no saddle."], "states": [{"state": "the path's start", "is": "a minimum", "energy_eV": -2.71, "lengths_Å": {"In65–C66": 3.11, "In65–C67": 2.42, "In65–C68": 2.95, "In65–C69": 3.86, "In65–C70": 3.88, "In65–Mo50": 2.84, "C70–Mo49": 2.4}, "bonded_neighbours_Å": {"Mo49": "C70 2.40, C69 2.59, 10 Mo at 2.65 to 3.19", "Mo50": "10 Mo at 2.58 to 3.27, In65 2.84", "In65": "C67 2.42, Mo55 2.80, Mo50 2.84, Mo51 2.90, Mo54 3.25", "C66": "H71 1.08, C70 1.40, C67 1.41", "C67": "H72 1.09, C66 1.41, C68 1.46, In65 2.42", "C68": "H73 1.08, C67 1.46, C69 1.47, Mo54 2.39", "C69": "H74 1.14, C68 1.47, C70 1.47, Mo53 2.32, Mo54 2.53, Mo49 2.59", "C70": "H75 1.09, C66 1.40, C69 1.47, Mo49 2.40"}, "bader_charges_e": {"Mo49": 0.21, "Mo50": -0.06, "In65": 0.22, "C66": -0.02, "C67": -0.2, "C68": -0.22, "C69": -0.36, "C70": -0.21, "sum over the atoms from the gas": -0.6}, "work_function_eV": 3.93, "dipole_e_Å": 0.55, "other_bonds_since_the_reactants": "Mo49–C69, Mo51–In65, Mo53–C69, Mo53–H74, Mo54–In65, Mo54–C68, Mo54–C69 and Mo55–In65 formed"}, {"state": "the saddle", "is": "a saddle", "energy_eV": -2.59, "lengths_Å": {"In65–C66": 3.52, "In65–C67": 2.79, "In65–C68": 3.54, "In65–C69": 4.55, "In65–C70": 4.54, "In65–Mo50": 3.11, "C70–Mo49": 2.31}, "imaginary_wavenumber_per_cm": 46, "bonded_neighbours_Å": {"Mo49": "C70 2.31, C69 2.59, 10 Mo at 2.70 to 3.18", "Mo50": "10 Mo at 2.66 to 3.22, In65 3.11", "In65": "Mo51 2.77, Mo55 2.80, Mo50 3.11", "C66": "H71 1.08, C67 1.39, C70 1.42", "C67": "H72 1.09, C66 1.39, C68 1.43", "C68": "H73 1.08, C67 1.43, C69 1.46, Mo54 2.36", "C69": "H74 1.13, C68 1.46, C70 1.47, Mo53 2.33, Mo54 2.59, Mo49 2.59", "C70": "H75 1.09, C66 1.42, C69 1.47, Mo49 2.31"}, "bader_charges_e": {"Mo49": 0.24, "Mo50": -0.01, "In65": 0.14, "C66": -0.05, "C67": -0.13, "C68": -0.2, "C69": -0.34, "C70": -0.22, "sum over the atoms from the gas": -0.63}, "work_function_eV": 4.02, "dipole_e_Å": 0.5, "other_bonds_since_the_reactants": "Mo51–In65, Mo53–C69, Mo53–H74, Mo54–C68, Mo54–C69 and Mo55–In65 formed"}, {"state": "the path's end", "is": "a minimum", "energy_eV": -3.97, "lengths_Å": {"In65–C66": 5.02, "In65–C67": 4.35, "In65–C68": 5.44, "In65–C69": 4.17, "In65–C70": 4.78, "In65–Mo50": 4.38, "C70–Mo49": 2.25}, "bonded_neighbours_Å": {"Mo49": "C70 2.25, C69 2.54, C66 2.55, 10 Mo at 2.71 to 3.18", "Mo50": "C66 2.41, C67 2.49, 10 Mo at 2.66 to 3.19", "In65": "Mo51 2.77, Mo56 2.78, Mo55 3.10, Mo52 3.16", "C66": "H71 1.09, C70 1.44, C67 1.48, Mo50 2.41, Mo49 2.55", "C67": "H72 1.09, C66 1.48, C68 1.50, Mo54 2.35, Mo50 2.49", "C68": "H73 1.09, C69 1.47, C67 1.50, Mo54 2.32, Mo53 2.54", "C69": "H74 1.09, C70 1.44, C68 1.47, Mo53 2.40, Mo49 2.54", "C70": "H75 1.08, C69 1.44, C66 1.44, Mo49 2.25"}, "bader_charges_e": {"Mo49": 0.28, "Mo50": 0.22, "In65": -0.05, "C66": -0.25, "C67": -0.29, "C68": -0.28, "C69": -0.26, "C70": -0.18, "sum over the atoms from the gas": -1.04}, "work_function_eV": 4.08, "dipole_e_Å": 0.45, "other_bonds_since_the_reactants": "Mo49–C66, Mo49–C69, Mo50–C66, Mo50–C67, Mo51–In65, Mo52–In65, Mo53–C68, Mo53–C69 and 4 more formed"}], "vibrations_at_its_top": {"method": "r²SCAN+rVV10, harmonic, with imaginary wavenumbers written as negative", "moving_atoms": "C5H5In", "zero_point_energy_less_the_reactants_eV": -0.09, "wavenumbers_per_cm": [3203, 3163, 3130, 3127, 2576, 1426, 1388, 1336, 1278, 1178, 1109, 1083, 1058, 1028, 927, 893, 889, 818, 809, 746, 651, 592, 574, 551, 261, 209, 161, 138, 118, 105, 65, 57, -46]}, "positions_Å": {"the saddle": "Mo49 3.61 5.17 12.70; Mo50 2.69 7.71 12.61; Mo51 1.73 10.27 12.57; Mo53 6.41 5.08 12.58; Mo54 5.42 7.70 12.76; Mo55 4.63 10.29 12.56; In65 3.16 9.78 14.89; C66 3.44 6.37 15.73; C67 4.34 7.44 15.82; C68 5.52 7.15 15.06; C69 5.34 5.80 14.52; C70 4.03 5.32 14.97; H71 2.49 6.32 16.23; H72 4.27 8.24 16.55; H73 6.50 7.54 15.32; H74 6.22 5.10 14.62; H75 3.81 4.28 15.15", "the path's end": "Mo49 3.61 5.09 12.69; Mo50 2.77 7.68 12.69; Mo51 1.79 10.20 12.59; Mo52 4.54 2.50 12.60; Mo53 6.34 5.18 12.69; Mo54 5.43 7.70 12.59; Mo55 4.52 10.30 12.59; Mo56 7.28 2.61 12.58; In65 2.75 11.50 14.83; C66 3.17 6.50 14.76; C67 4.30 7.44 14.63; C68 5.54 6.61 14.64; C69 5.10 5.21 14.74; C70 3.67 5.17 14.93; H71 2.21 6.80 15.17; H72 4.29 8.37 15.20; H73 6.39 6.94 15.23; H74 5.73 4.41 15.12; H75 3.13 4.36 15.40"}, "notes_on_the_results": {"doubts": ["At the path's start In65–C66, In65–C68, In65–C69 and In65–C70 parted already. No saddle was located for that, and one may lie higher."]}}, {"sort": "scission of one of its C–H bonds", "equation": "InCp → C₅H₄In* + H*, by C–H scission", "reacting_bonds": {"where_the_path's_search_began": "at a C bonded to two C, one H and one In, with the molecule's H brought to a Mo atom bonded to ten Mo, and its C to a Mo atom bonded to ten Mo", "bonds_to_break": ["C67–H72"], "pairs_that_the_search_drew_together": ["H72–Mo52", "C67–Mo49"]}, "outcome": "One saddle was found on the path.", "values": [{"quantity": "barrier, from the bound molecule to the highest saddle", "eV": {"r²SCAN+rVV10": 0.33, "optB88-vdW": 0.42, "rev-vdW-DF2": 0.36, "RPBE": 0.41}, "agreement": "The slab's 3 methods with dispersion span 0.09 eV, or 27% of r²SCAN+rVV10's value."}, {"quantity": "energy of the highest saddle, from the reactants apart", "eV": {"r²SCAN+rVV10": -2.38, "optB88-vdW": -1.82, "rev-vdW-DF2": -1.99, "RPBE": -0.47}, "agreement": "The slab's 3 methods with dispersion agree on the sign, and span 0.56 eV, or 24% of r²SCAN+rVV10's value. RPBE, without dispersion, has the same sign as r²SCAN+rVV10."}, {"quantity": "reaction energy with all the products on the surface, from the reactants apart", "eV": {"r²SCAN+rVV10": -3.44, "optB88-vdW": -2.82, "rev-vdW-DF2": -2.98, "RPBE": -1.45}, "agreement": "The slab's 3 methods with dispersion agree on the sign, and span 0.62 eV, or 18% of r²SCAN+rVV10's value. RPBE, without dispersion, has the same sign as r²SCAN+rVV10."}], "states": [{"state": "the saddle", "is": "a saddle", "energy_eV": -2.38, "lengths_Å": {"C67–H72": 1.5, "H72–Mo52": 3.03, "C67–Mo49": 2.54}, "imaginary_wavenumber_per_cm": 920, "bonded_neighbours_Å": {"Mo49": "C68 2.32, C67 2.54, 10 Mo at 2.61 to 3.24, In65 2.94", "Mo52": "C67 2.36, 10 Mo at 2.66 to 3.18", "C67": "C66 1.45, C68 1.49, Mo64 2.17, Mo52 2.36, Mo49 2.54", "H72": "Mo64 1.78"}, "bader_charges_e": {"Mo49": 0.22, "Mo52": 0.2, "C67": -0.49, "H72": -0.13, "sum over the atoms from the gas": -0.93}, "work_function_eV": 3.99, "dipole_e_Å": 0.51, "other_bonds_since_the_reactants": "Mo49–In65, Mo49–C68, Mo50–In65, Mo53–In65, Mo54–In65, Mo61–C68, Mo61–H73, Mo64–C67 and 1 more formed, and In65–C66 and In65–C67 parted"}, {"state": "the path's end", "is": "a minimum", "energy_eV": -3.44, "lengths_Å": {"C67–H72": 3.0, "H72–Mo52": 3.71, "C67–Mo49": 2.44}, "bonded_neighbours_Å": {"Mo49": "C68 2.30, C67 2.44, 10 Mo at 2.61 to 3.23, In65 2.94", "Mo52": "C67 2.30, 10 Mo at 2.67 to 3.16", "C67": "C66 1.44, C68 1.49, Mo64 2.17, Mo52 2.30, Mo49 2.44", "H72": "Mo63 1.94, Mo64 1.99, Mo59 2.04"}, "bader_charges_e": {"Mo49": 0.23, "Mo52": 0.23, "C67": -0.59, "H72": -0.48, "sum over the atoms from the gas": -1.4}, "work_function_eV": 4.06, "dipole_e_Å": 0.47, "other_bonds_since_the_reactants": "Mo49–In65, Mo49–C68, Mo50–In65, Mo52–C67, Mo53–In65, Mo54–In65, Mo59–H72, Mo61–C68 and 4 more formed, and In65–C66 and In65–C67 parted"}]}], "rates": {"about": "Rates are by transition-state theory, from each named method's energies on r²SCAN+rVV10's structures, with a value for each temperature. The spread is the range of the methods' logarithms. rev-vdW-DF2 and optB88-vdW are close kin, so their agreement shows little. Gases are ideal, with their translation, rigid rotation, symmetry number and spin. Calculated vibrations are r²SCAN+rVV10's harmonic ones, of the whole molecule and of the surface's light atoms that it engages. A small imaginary one counts as real, and any under 50 cm⁻¹ is raised to that. Estimated vibrations come from a rule of ours, which turns a gas's rigid motions into soft vibrations and is fitted to calculated ones, so their prefactors are only typical ones. On 919 calculated states, most of them outside that fit, it misses the free energy's thermal part by 12% on average (about 13-fold in a rate at 280 °C), and by far more with bulky ligands, so it's shifted to match a like calculated state where there is one. Every site is taken to cover 0.2 nm², to match the calculated one, to ignore its neighbours and to trap each molecule that strikes it while it's empty. Desorption follows from that by detailed balance. “At once” marks a constant over kT/h, about 10¹³ s⁻¹, where this theory fails and no spread is given. A reaction's rate is how fast an unreacted site is converted for good, if that were its only reaction. A product can fall back until its by-product leaves, or until a further step uses it up, which is assumed to take a second. Only the time that a site spends unreacted is counted, so a rate can exceed that step's. An H atom that splits off an arriving molecule on a metal is assumed not to return. The rate includes the wait for a molecule, so it can't exceed the collisions, and methods that all reach that limit may still differ on the barrier. Tunnelling, other conformers and a weakly bound molecule's free gliding are left out, so the spread isn't the whole error. These are single steps on an ideal face, and not rates of growth.", "celsius": [150, 250, 350, 450], "gas_pressure_Pa": 10, "log10_collisions_with_a_site_per_second": [4.3, 4.2, 4.2, 4.2], "the_whole_molecule": {"vibrations": "calculated", "entropy_of_adsorption_J_per_mol_K_at_250_C_and_1_bar": -175, "desorption": {"log10_prefactor_per_second_at_250_C": 17.1, "arrhenius_activation_energy_eV_at_250_C": {"r²SCAN+rVV10": 2.71, "rev-vdW-DF2": 2.34, "optB88-vdW": 2.24}, "log10_rate_constant_per_second": {"r²SCAN+rVV10": [-15.2, -9.0, -4.8, -1.8], "rev-vdW-DF2": [-10.8, -5.5, -1.8, 0.7], "optB88-vdW": [-9.6, -4.4, -1.0, 1.5], "spread": [5.6, 4.6, 3.8, 3.3]}}, "log10_share_of_sites_taken_if_it_did_not_react": {"r²SCAN+rVV10": [0.0, 0.0, 0.0, 0.0], "rev-vdW-DF2": [0.0, 0.0, 0.0, 0.0], "optB88-vdW": [0.0, 0.0, 0.0, 0.0], "spread": [0.0, 0.0, 0.0, 0.0]}}, "reactions": [{"equation": "InCp → In* + C₅H₅*", "vibrations": "calculated", "over_its_transition_state_from_the_bound_molecule": {"log10_prefactor_per_second_at_250_C": 12.8, "arrhenius_activation_energy_eV_at_250_C": {"r²SCAN+rVV10": 0.14, "rev-vdW-DF2": 0.06, "optB88-vdW": 0.03}, "log10_rate_constant_per_second": {"r²SCAN+rVV10": [11.1, 11.4, 11.7, 11.8], "rev-vdW-DF2": [12.0, 12.2, 12.3, 12.3], "optB88-vdW": [12.4, 12.5, 12.5, 12.6], "spread": [1.3, 1.1, 0.8, 0.8]}}, "log10_reverse_rate_constant_per_second": {"r²SCAN+rVV10": [-3.1, 0.0, 2.1, 3.6], "rev-vdW-DF2": [-1.9, 1.0, 2.9, 4.4], "optB88-vdW": [-0.6, 2.0, 3.8, 5.1], "spread": [2.5, 2.0, 1.7, 1.5]}, "log10_chance_that_a_colliding_molecule_reacts_before_it_leaves": {"r²SCAN+rVV10": [0.0, 0.0, 0.0, 0.0], "rev-vdW-DF2": [0.0, 0.0, 0.0, 0.0], "optB88-vdW": [0.0, 0.0, 0.0, 0.0], "spread": [0.0, 0.0, 0.0, 0.0]}, "log10_rate_per_site_per_second_if_it_were_the_only_reaction": {"r²SCAN+rVV10": [4.3, 4.2, 4.2, 4.2], "rev-vdW-DF2": [4.3, 4.2, 4.2, 4.2], "optB88-vdW": [4.3, 4.2, 4.2, 4.2], "spread": [0.0, 0.0, 0.0, 0.0]}}, {"equation": "InCp → C₅H₄In* + H*, by C–H scission", "vibrations": "calculated and estimated", "over_its_transition_state_from_the_bound_molecule": {"log10_prefactor_per_second_at_250_C": 13.1, "arrhenius_activation_energy_eV_at_250_C": {"r²SCAN+rVV10": 0.22, "rev-vdW-DF2": 0.25, "optB88-vdW": 0.31}, "log10_rate_constant_per_second": {"r²SCAN+rVV10": [10.5, 11.0, 11.3, 11.6], "rev-vdW-DF2": [10.2, 10.7, 11.1, 11.4], "optB88-vdW": [9.4, 10.1, 10.6, 10.9], "spread": [1.1, 0.9, 0.7, 0.7]}}, "log10_reverse_rate_constant_per_second": {"r²SCAN+rVV10": [2.0, 4.2, 5.7, 6.8], "rev-vdW-DF2": [2.9, 4.9, 6.3, 7.3], "optB88-vdW": [2.8, 4.8, 6.2, 7.2], "spread": [0.9, 0.7, 0.6, 0.5]}, "log10_chance_that_a_colliding_molecule_reacts_before_it_leaves": {"r²SCAN+rVV10": [0.0, 0.0, 0.0, 0.0], "rev-vdW-DF2": [0.0, 0.0, 0.0, 0.0], "optB88-vdW": [0.0, 0.0, 0.0, 0.0], "spread": [0.0, 0.0, 0.0, 0.0]}, "log10_rate_per_site_per_second_if_it_were_the_only_reaction": {"r²SCAN+rVV10": [4.3, 4.2, 4.2, 4.2], "rev-vdW-DF2": [4.3, 4.2, 4.2, 4.2], "optB88-vdW": [4.3, 4.2, 4.2, 4.2], "spread": [0.0, 0.0, 0.0, 0.0]}}]}, "notes_on_the_results": {"doubts": ["The bound molecule has a bond far longer than in the gas (In–C, by 48%), so it's only loosely called whole. Its binding, and the barriers that count from it, are those of a molecule that has already opened or partly come apart."]}, "run_times": ["placing of the adsorbate's starts, by geometry alone: 4 s on 4 vCPUs (Intel Xeon).", "relaxations with a learned potential, and not DFT, 2 runs (75 atoms): 1 to 29 s each on one shared H100.", "anneals by molecular dynamics, and relaxations with a learned potential, and not DFT, 3 runs (75 atoms): 16 to 57 s each on one shared H100.", "search for poses with the learned potential PET-MAD-S 1.6.0 and D3 (75 atoms): 767 s on 16 vCPUs (AMD EPYC).", "r²SCAN+rVV10 relaxation, with the learned potential PET-MAD choosing the steps, 8 runs (64 to 75 atoms): 94 to 1,604 s each on 16 vCPUs (AMD EPYC, Intel Xeon).", "r²SCAN+rVV10 single point, with a search for lower electronic states, 9 runs (64 to 75 atoms): 466 to 1,619 s each on 16 vCPUs (AMD EPYC, Intel Xeon).", "r²SCAN+rVV10 relaxation of a molecule in the DFT code, with the learned potential PET-MAD choosing the steps (11 atoms): 38 s on 8 vCPUs (AMD EPYC).", "r²SCAN+rVV10 single point of a molecule in the DFT code, with a search for lower electronic states (11 atoms): 82 s on 8 vCPUs (Intel Xeon).", "search for the step's paths with the learned potential PET-MAD and D3(BJ), 2 runs (75 atoms): 1,827 to 1,988 s each on 16 vCPUs (AMD EPYC).", "r²SCAN+rVV10 search for saddles and their ends in the DFT code, with the learned potential PET-MAD choosing the steps, 2 runs (75 atoms): 3,432 to 3,460 s each on 32 vCPUs (AMD EPYC, Intel Xeon).", "rev-vdW-DF2 single point of a molecule in the DFT code, with a search for lower electronic states (11 atoms): 65 s on 8 vCPUs (Intel Xeon).", "optB88-vdW single point of a molecule in the DFT code, with a search for lower electronic states (11 atoms): 61 s on 8 vCPUs (Intel Xeon).", "RPBE single point of a molecule in the DFT code, with a search for lower electronic states (11 atoms): 29 s on 8 vCPUs (Intel Xeon).", "rev-vdW-DF2 single point, with a search for lower electronic states, 2 runs (64 to 75 atoms): 312 to 591 s each on 16 vCPUs (AMD EPYC, Intel Xeon).", "optB88-vdW single point, with a search for lower electronic states, 2 runs (64 to 75 atoms): 311 to 543 s each on 16 vCPUs (AMD EPYC, Intel Xeon).", "RPBE single point, with a search for lower electronic states, 2 runs (64 to 75 atoms): 342 to 724 s each on 16 vCPUs (AMD EPYC, Intel Xeon).", "rev-vdW-DF2 single points on 3 structures in the DFT code, with a search for lower electronic states, 2 runs (75 atoms): 1,129 to 2,060 s each on 16 vCPUs (Intel Xeon).", "optB88-vdW single points on 3 structures in the DFT code, with a search for lower electronic states, 2 runs (75 atoms): 2,077 to 2,276 s each on 16 vCPUs (Intel Xeon).", "RPBE single points on 3 structures in the DFT code, with a search for lower electronic states, 2 runs (75 atoms): 958 to 1,102 s each on 16 vCPUs (AMD EPYC).", "r²SCAN+rVV10 search for saddles and their ends in the DFT code, with the learned potential PET-MAD choosing the steps, 2 runs (75 atoms): 19,192 to 24,029 s each on 16 vCPUs (AMD EPYC, Intel Xeon).", "r²SCAN+rVV10 force constants by finite differences in the DFT code, 5 runs (64 to 75 atoms): 236 to 3,635 s each on 16 vCPUs (AMD EPYC).", "r²SCAN+rVV10 force constants by finite differences in the DFT code (11 atoms): 372 s on 8 vCPUs (AMD EPYC)."]}